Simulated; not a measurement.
{"title": "an adsorbed ReO₂ taking O from the terrace, and leaving as ReO₃, on Re(0001) with 1 O on the cell's terrace", "sort": "a metal adatom's uptake of a ligand, and its desorption", "process": "chemical etching, by neutral molecules or atoms in a vacuum, with no ions, light or solvent", "equation": "*ReO₂ + *O → ReO₃(g)", "notation": "A star marks an atom or group that is bound to the metal, and (g) one molecule in the gas. The adatom is written with every ligand that touches it, whether or not that also touches the terrace.", "surface": "Re(0001), with one Re adatom as *ReO₂, and 1 further O on the terrace in each cell (1.0 per nm²). A learned potential relaxed 240 arrangements, and DFT 3 of the lowest that have just those ligands on the adatom, a further O near it and a whole terrace. The lowest that kept those ligands and the terrace in DFT began the search for paths. But the energies count from a form that r²SCAN+rVV10 puts about 0.19 eV lower. It came from a later check, which compared the minima that DFT had already met with any new ones that a learned potential proposed and DFT relaxed, with the further O at any distance. Another may be lower still.", "series": [{"series": "A metal's adatom takes a ligand from the terrace and desorbs (the element that it takes: O; the atoms of that element that it already has: 2; its other ligands, which are O atoms: 0; the atoms of that element on the cell's terrace: 1)", "what_changes": "the metal and its face", "here": "Re on Re(0001)"}, {"series": "A metal's adatom takes a ligand from the terrace and desorbs (the metal and its face: Re on Re(0001); the atoms of that element that it already has: 2; its other ligands, which are O atoms: 0; the atoms of that element on the cell's terrace: 1)", "what_changes": "the element that it takes", "here": "O"}, {"series": "A metal's adatom takes a ligand from the terrace and desorbs (the metal and its face: Re on Re(0001); the element that it takes: O; its other ligands, which are O atoms: 0; the atoms of that element on the cell's terrace: 1)", "what_changes": "the atoms of that element that it already has", "here": 2}, {"series": "A metal's adatom takes a ligand from the terrace and desorbs (the metal and its face: Re on Re(0001); the element that it takes: O; the atoms of that element that it already has: 2; its other ligands, which are O atoms: 0)", "what_changes": "the atoms of that element on the cell's terrace", "here": 1}], "method": {"slab": "The slab was cut from the bulk crystal, with 4 atomic layers. The lowest 2 are held at the bulk's places. For this record DFT relaxed all but the 32 held atoms of the slab's 68 (Re₆₅O₃), in a periodic cell of 11.01 by 11.01 Å at 120° (1.05 nm²) that is 22.5 Å high.", "dft": "Plane-wave PAW DFT, with a cutoff of 540 eV (around which the plane waves fade out), a 3×3 mesh of k-points centred on Γ, Gaussian smearing of 0.2 eV and a dipole correction. Each gas is one molecule in a box, at the same cutoff. Structures were converged on r²SCAN+rVV10's own forces, to 0.03 eV/Å unless a doubt says otherwise, by our optimiser, in which a learned potential only chooses the next point. Each energy is then a single point with a search for lower electronic states, magnetic ones included. The values in rev-vdW-DF2 and RPBE are such single points on r²SCAN+rVV10's structures, and not those methods' own minima or saddles. RPBE has no dispersion term, so can put a state that dispersion binds, as it does a large adsorbed molecule, far too high.", "search": "Paths were searched with the potential PET-MAD (PET-MAD-S 1.6, learned from r²SCAN without spin), with D3(BJ) added. From 2 choices of reacting atoms it relaxed 96 poses with the bonds half made, tried to climb from 6 of them to saddles, and drove the bonds from 10 other starts, and found 13 paths, repeats included. The choices were of these sorts: with O pulled along the terrace; with O pulled off the terrace. 5 of the lowest paths were then tried in DFT. The record gives the lowest, preferring those without side reactions. Each saddle has a negative curvature in DFT, and was followed down on both sides. A lower path, or another reaction altogether, may exist. Beside those counts, a second search from 22 new starts, with another learned potential, offered DFT two further paths. A further search with the first potential set a terrace's O down all around the group, and pulled it in from 5 places where it came to rest. That gave no path, or none that looked clearly better, for DFT to follow. The path leaves out a move of over 1 Å on the terrace. So a learned potential tried 259 hops, turns and uptakes, in search of a whole route, with any minima that the terrace's symmetry or an exchange of like atoms relates taken as one. DFT sized 2 routes, by a few steps of relaxation at new minima, and across the proposed modes of new saddles.", "zero_point_terms": "They are harmonic, from the vibrations of 9 atoms at and around the reacting bonds, with all the others held.", "warnings": "The optimiser's points go through the program's interface for dynamics, which can warn of a trajectory's energy whenever the search jumps to an unrelated structure. A real change of electronic state at a given structure shows against its single point, and is then listed as a doubt."}, "known_errors": ["This sort of step hasn't been checked against measurements. In a related check of 14 measured bonds of H, O, Cl and I atoms to metals, r²SCAN+rVV10 overbound by a mean 12% (28% in the four with a halogen), where RPBE erred by 5%.", "In 25 such steps whose site and path were searched again, from other seeds and harder, the barrier moved by a mean 0.09 eV (16%). It fell by 0.1 to 0.2 eV in four, and rose by 0.1 to 0.5 eV in six. ", "Energies are electronic ones, extrapolated to no smearing, with no zero-point, thermal or entropy terms and no spin–orbit coupling. They hold for this slab and coverage, and the slab's size wasn't varied for this case.", "The adatom stands for one that a step edge, an ion or earlier etching has supplied, and the cost of making it isn't included. Real metals often etch through a thicker reacted layer, or as dimers and trimers, which weren't calculated."], "doubts": ["The leaving molecule has an open shell, for which semilocal DFT without spin–orbit coupling is less sure. That bears only on the energies to the gas."], "reacting_bonds": {"mechanism_searched": "The adatom binds one more O, which may also stay bound to the terrace. The path ends at the adsorbed ReO₃, if that has a minimum, and the desorption is then given only as an energy.", "bonds_to_form": ["Re65–O68"], "bonds_free_to_break_or_stay": ["Re53–O68", "Re52–O68", "Re56–O68"]}, "outcome": "One saddle was found on the path. The step's largest rise is from the surface before the step to the products apart. The barrier counts from before a move of 2.6 Å to the path's start, whose own saddle wasn't located. At the path's end the new ligand is on 1 terrace atom.", "values": [{"quantity": "barrier", "definition": "The energy of the saddle less that of the surface before the step. The path itself starts 0.76 eV above the latter, and no saddle between those two was converged.", "eV": {"r²SCAN+rVV10": 1.52, "rev-vdW-DF2": 1.31, "RPBE": 1.19}, "agreement": "The slab's 2 methods with dispersion span 0.21 eV, or 14% of r²SCAN+rVV10's value.", "zero_point_term_to_add_eV": {"r²SCAN+rVV10": -0.02}}, {"quantity": "reverse barrier", "definition": "The energy of the saddle less that of the path's end.", "eV": {"r²SCAN+rVV10": 0.49, "rev-vdW-DF2": 0.5, "RPBE": 0.71}, "agreement": "The slab's 2 methods with dispersion span 0.01 eV, or 2% of r²SCAN+rVV10's value.", "zero_point_term_to_add_eV": {"r²SCAN+rVV10": -0.03}}, {"quantity": "largest rise", "definition": "Each method's own largest rise from one state to a later one, between the reactants and the products, among the states that it calculated. In r²SCAN+rVV10 it's from the surface before the step to the products apart.", "eV": {"r²SCAN+rVV10": 5.88, "rev-vdW-DF2": 5.26, "RPBE": 3.78}, "agreement": "The slab's 2 methods with dispersion span 0.62 eV, or 11% of r²SCAN+rVV10's value.", "zero_point_term_to_add_eV": {"r²SCAN+rVV10": -0.02}}, {"quantity": "reaction energy", "definition": "The energy of the products apart less that of the surface before the step. It's negative where the step releases energy. The surface after was relaxed from this path's end, and may not be in its lowest form.", "eV": {"r²SCAN+rVV10": 5.88, "rev-vdW-DF2": 5.26, "RPBE": 3.78}, "agreement": "The slab's 2 methods with dispersion agree on the sign, and span 0.62 eV, or 11% of r²SCAN+rVV10's value. RPBE, without dispersion, has the same sign as r²SCAN+rVV10.", "zero_point_term_to_add_eV": {"r²SCAN+rVV10": -0.02}}, {"quantity": "reaction energy before anything leaves", "definition": "The energy of the path's end less that of the surface before the step. The path's end may not be the adsorbed product's lowest form.", "eV": {"r²SCAN+rVV10": 1.02, "rev-vdW-DF2": 0.8, "RPBE": 0.47}, "agreement": "The slab's 2 methods with dispersion agree on the sign, and span 0.22 eV, or 22% of r²SCAN+rVV10's value. RPBE, without dispersion, has the same sign as r²SCAN+rVV10.", "zero_point_term_to_add_eV": {"r²SCAN+rVV10": 0.01}}, {"quantity": "desorption energy of what leaves", "definition": "The energy of the products apart less that of the path's end. It includes the surface's relaxation afterwards, and no barrier to it was searched for. The path's end may not be the adsorbed product's lowest form.", "eV": {"r²SCAN+rVV10": 4.85, "rev-vdW-DF2": 4.46, "RPBE": 3.31}, "agreement": "The slab's 2 methods with dispersion agree on the sign, and span 0.39 eV, or 8% of r²SCAN+rVV10's value. RPBE, without dispersion, has the same sign as r²SCAN+rVV10.", "zero_point_term_to_add_eV": {"r²SCAN+rVV10": -0.03}}, {"quantity": "reaction energy to the lowest adsorbed product found", "definition": "The energy of the lowest adsorbed product of a separate search, to which no path was calculated, less that of the surface before the step. In it the adatom is on 3 terrace atoms, and has O at 1.80 Å (on 1 terrace atom), O at 1.80 Å (on 1 terrace atom) and O at 1.80 Å (on 1 terrace atom). r²SCAN+rVV10 chose that product, and in RPBE the path's end is lower.", "eV": {"r²SCAN+rVV10": 0.97, "rev-vdW-DF2": 0.82}}, {"quantity": "desorption energy from the lowest adsorbed product found", "definition": "The energy of the products apart less that of this adsorbed product. No barrier to it was searched for. r²SCAN+rVV10 chose that product, and in RPBE the path's end is lower.", "eV": {"r²SCAN+rVV10": 4.9, "rev-vdW-DF2": 4.44, "RPBE": 3.14}, "agreement": "The slab's 2 methods with dispersion agree on the sign, and span 0.46 eV, or 9% of r²SCAN+rVV10's value. RPBE, without dispersion, has the same sign as r²SCAN+rVV10."}], "rate_constants": {"about": "log₁₀ of rates in s⁻¹ over one saddle at one site, by harmonic transition-state theory. Each takes its method's energies, and r²SCAN+rVV10's quantum vibrations of the atoms that the zero-point terms cover, with those under 50 cm⁻¹ raised to that. The spread is that of the methods with dispersion. It isn't the whole error, since tunnelling, other paths, anharmonic motion and the other atoms' entropy are left out. None is given where a barrier is too low for the theory, or from a molecule that the method binds by under 3kT. They haven't been checked against measurements, and aren't rates of growth or etching.", "tables": [{"of": "From the surface before the step over the saddle. The products lie above this saddle, so the whole step can be far slower.", "rates": [{"celsius": 25, "log10_per_second": {"r²SCAN+rVV10": -12.5, "rev-vdW-DF2": -8.9, "RPBE": -6.8}, "spread_in_decades": 3.6}, {"celsius": 250, "log10_per_second": {"r²SCAN+rVV10": -1.4, "rev-vdW-DF2": 0.6, "RPBE": 1.8}, "spread_in_decades": 2.0}, {"celsius": 600, "log10_per_second": {"r²SCAN+rVV10": 4.5, "rev-vdW-DF2": 5.7, "RPBE": 6.4}, "spread_in_decades": 1.2}]}, {"of": "Backwards from the path's end over the saddle.", "rates": [{"celsius": 25, "log10_per_second": {"r²SCAN+rVV10": 4.4, "rev-vdW-DF2": 4.3, "RPBE": 0.7}, "spread_in_decades": 0.1}, {"celsius": 250, "log10_per_second": {"r²SCAN+rVV10": 7.9, "rev-vdW-DF2": 7.8, "RPBE": 5.8}, "spread_in_decades": 0.1}, {"celsius": 600, "log10_per_second": {"r²SCAN+rVV10": 9.8, "rev-vdW-DF2": 9.7, "RPBE": 8.5}, "spread_in_decades": 0.1}]}]}, "states": {"about": "All of these are r²SCAN+rVV10's, unless a key names another method. An atom's number is its place in the cell, and a bonded neighbour is any atom within about 1.3 times the sum of the covalent radii, which at a saddle can be a mere contact. Energies count from the surface before the step, with any arriving gas far away. An imaginary wavenumber is from DFT's curvature along a direction that the optimiser's model gave, so its size is a lower limit. Atoms' moments are Hirshfeld's. Where a molecule has no bound empty level, its LUMO is a state of its box. A d band's centre is taken from 10 eV below the Fermi level to 5 eV above. The dipole is the whole cell's, and is positive where its positive end is on top.", "in_order": [{"state": "the surface before the step", "is": "a minimum", "energy_eV": 0.0, "lengths_Å": {"Re65–O68": 5.6, "Re53–O68": 3.44, "Re52–O68": 2.02, "Re56–O68": 4.38}, "bonded_neighbours_Å": {"Re52": "O68 2.02, 9 Re at 2.66 to 2.86", "Re53": "9 Re at 2.56 to 2.80", "Re56": "9 Re at 2.60 to 2.76", "Re65": "O66 1.84, O67 1.87, Re59 2.44, Re54 2.44, Re55 2.85, Re58 2.86", "O68": "Re64 2.01, Re49 2.01, Re52 2.02"}, "bader_charges_e": {"Re52": 0.26, "Re53": -0.01, "Re56": -0.06, "Re65": 0.92, "O68": -1.06}, "work_function_eV": 5.14, "d_band_centres_from_the_fermi_level_eV": {"Re52": -0.77, "Re53": -0.79, "Re56": -0.73, "Re65": -1.33}, "dipole_e_Å": 0.09}, {"state": "the path's start", "is": "a minimum", "energy_eV": 0.76, "lengths_Å": {"Re65–O68": 2.99, "Re53–O68": 2.02, "Re52–O68": 3.31, "Re56–O68": 4.3}, "other_bonds_since_the_reactants": "Re54–O68 and Re59–O67 formed, and Re55–Re65, Re55–O67, Re58–O66 and Re64–O68 parted"}, {"state": "the saddle", "is": "a saddle", "energy_eV": 1.52, "lengths_Å": {"Re65–O68": 2.04, "Re53–O68": 2.12, "Re52–O68": 3.69, "Re56–O68": 4.47}, "angles_deg": {"Re53–O68–Re65": 98, "Re52–O68–Re65": 143, "Re56–O68–Re65": 105}, "imaginary_wavenumber_per_cm": 79, "bonded_neighbours_Å": {"Re52": "9 Re at 2.61 to 2.80", "Re53": "O68 2.12, 10 Re at 2.67 to 3.15", "Re56": "9 Re at 2.60 to 2.77", "Re65": "O66 1.71, O67 1.80, O68 2.04, Re58 2.49, Re54 2.67, Re59 3.03, Re53 3.15", "O68": "Re65 2.04, Re53 2.12, Re54 2.15, Re49 2.34"}, "bader_charges_e": {"Re52": -0.05, "Re53": 0.19, "Re56": -0.06, "Re65": 1.69, "O68": -1.1}, "work_function_eV": 5.51, "dipole_e_Å": -0.12, "other_bonds_since_the_reactants": "Re54–O68 and Re59–O67 formed, and Re55–Re65, Re55–O67, Re58–O66, Re59–Re65 and Re64–O68 parted"}, {"state": "the path's end", "is": "a minimum", "energy_eV": 1.02, "lengths_Å": {"Re65–O68": 1.8, "Re53–O68": 3.45, "Re52–O68": 5.13, "Re56–O68": 5.8}, "bonded_neighbours_Å": {"Re52": "9 Re at 2.63 to 2.76", "Re53": "9 Re at 2.60 to 2.78", "Re56": "9 Re at 2.63 to 2.76", "Re65": "O66 1.71, O68 1.80, O67 1.80, Re58 2.52, Re59 2.86, Re54 2.86", "O68": "Re65 1.80, Re54 2.11"}, "bader_charges_e": {"Re52": -0.08, "Re53": -0.02, "Re56": -0.07, "Re65": 1.92, "O68": -0.97}, "work_function_eV": 5.6, "dipole_e_Å": -0.17, "other_bonds_since_the_reactants": "Re54–O68 and Re59–O67 formed, and Re49–O68, Re55–Re65, Re55–O67, Re58–O66 and Re64–O68 parted"}, {"state": "the surface after the step", "is": "a minimum", "bonded_neighbours_Å": {"Re52": "9 Re at 2.63 to 2.75", "Re53": "9 Re at 2.63 to 2.75", "Re56": "9 Re at 2.63 to 2.75"}, "bader_charges_e": {"Re52": -0.08, "Re53": -0.08, "Re56": -0.08}, "work_function_eV": 5.12, "dipole_e_Å": 0.11}, {"state": "the leaving gas", "is": "a molecule of ReO₃", "lengths_Å": {"Re65–O68": 1.7}, "bonded_neighbours_Å": {"Re65": "O66 1.70, O67 1.70, O68 1.70", "O68": "Re65 1.70"}, "bader_charges_e": {"Re65": 2.41, "O68": -0.81}, "moments_muB": {"molecule": 1.0, "Re65": 0.94}, "homo_lumo_gap_eV": {"r²SCAN+rVV10": 2.32}}]}, "structures": {"about": "Positions in Å of the reacting groups and the atoms that hold them, with the vacuum along +z. The minima and saddles are r²SCAN+rVV10's. The slab is periodic in its plane, so two bonded atoms may be printed a cell apart.", "the path's start": "Re49 1.31 0.75 12.62; Re52 2.75 -1.63 12.59; Re53 4.18 0.75 12.64; Re54 2.71 3.21 12.79; Re56 5.50 -1.59 12.60; Re58 5.60 3.17 12.71; Re59 4.12 5.65 12.66; Re65 4.26 3.81 14.73; O66 4.23 2.69 16.01; O67 4.28 5.60 14.78; O68 2.70 1.43 13.83", "the saddle": "Re49 1.35 0.78 12.66; Re52 2.75 -1.61 12.62; Re53 4.18 0.79 12.69; Re54 2.68 3.21 12.53; Re56 5.50 -1.57 12.60; Re58 5.61 3.16 12.66; Re59 4.11 5.54 12.80; Re65 4.21 3.20 14.72; O66 5.02 2.43 16.01; O67 4.07 4.99 14.85; O68 2.92 1.76 14.10", "the path's end": "Re49 1.37 0.78 12.59; Re52 2.75 -1.59 12.61; Re53 4.15 0.79 12.58; Re54 2.69 3.15 12.70; Re56 5.51 -1.59 12.61; Re58 5.55 3.15 12.71; Re59 4.12 5.62 12.71; Re65 4.43 3.79 14.89; O66 5.45 3.21 16.13; O67 4.26 5.58 14.81; O68 2.80 3.04 14.81"}, "run_times": ["search for an adatom's site with the learned potential PET-MAD and D3(BJ), 2 runs (68 atoms): 469 to 557 s each on 16 vCPUs (AMD EPYC).", "r²SCAN+rVV10 relaxation, with the learned potential PET-MAD choosing the steps, 10 runs (64 to 68 atoms): 134 to 867 s each on 16 vCPUs (AMD EPYC, AMD EPYC 9755, Intel Xeon).", "r²SCAN+rVV10 single point, with a search for lower electronic states, 12 runs (64 to 68 atoms): 480 to 2,643 s each on 16 vCPUs (AMD EPYC, AMD EPYC 9755, Intel Xeon).", "r²SCAN+rVV10 relaxations of a molecule in the DFT code, from several shapes and spins (4 atoms): 913 s on 8 vCPUs (Intel Xeon).", "search for the step's paths with the learned potential PET-MAD and D3(BJ) (68 atoms): 2,374 s on 16 vCPUs (AMD EPYC).", "starts for a second search with the learned potential PET-MAD and D3(BJ) (68 atoms): 356 s on 8 vCPUs (AMD EPYC).", "searches for saddles and their ends with a learned potential, and not DFT, 6 runs (68 atoms): 50 to 191 s each on one shared H100.", "single points on a second search's paths with the learned potential PET-MAD and D3(BJ) (68 atoms): 65 s on 4 vCPUs (AMD EPYC).", "r²SCAN+rVV10 search for saddles and their ends in the DFT code, with the learned potential PET-MAD choosing the steps (68 atoms): 11,653 s on 16 vCPUs (Intel Xeon).", "r²SCAN+rVV10 relaxation of a molecule in the DFT code, with the learned potential PET-MAD choosing the steps, 3 runs (4 atoms): 144 to 767 s each on 8 vCPUs (Intel Xeon).", "r²SCAN+rVV10 single point of a molecule in the DFT code, with a search for lower electronic states, 2 runs (4 atoms): 41 s each on 8 vCPUs (Intel Xeon).", "rev-vdW-DF2 single point of a molecule in the DFT code, with a search for lower electronic states (4 atoms): 34 s on 8 vCPUs (Intel Xeon).", "RPBE single point of a molecule in the DFT code, with a search for lower electronic states (4 atoms): 35 s on 8 vCPUs (Intel Xeon).", "rev-vdW-DF2 single point, with a search for lower electronic states, 2 runs (68 atoms): 525 to 618 s each on 16 vCPUs (AMD EPYC 9755, Intel Xeon).", "RPBE single point, with a search for lower electronic states, 2 runs (68 atoms): 346 to 684 s each on 16 vCPUs (AMD EPYC, AMD EPYC 9755).", "rev-vdW-DF2 single points on 3 structures in the DFT code, with a search for lower electronic states (68 atoms): 1,503 s on 16 vCPUs (AMD EPYC).", "RPBE single points on 3 structures in the DFT code, with a search for lower electronic states (68 atoms): 1,152 s on 16 vCPUs (AMD EPYC).", "r²SCAN+rVV10 force constants by finite differences in the DFT code, 4 runs (64 to 68 atoms): 773 to 3,550 s each on 16 vCPUs (AMD EPYC, AMD EPYC 9755, Intel Xeon, Intel Xeon 6975P-C).", "r²SCAN+rVV10 force constants by finite differences in the DFT code (4 atoms): 238 s on 8 vCPUs (Intel Xeon).", "search for paths from an adatom's other sides with the learned potential PET-MAD and D3(BJ) (68 atoms): 2,262 s on 16 vCPUs (AMD EPYC).", "relaxations with a learned potential, and not DFT (68 atoms): 1 s on one shared H100.", "r²SCAN+rVV10 rough relaxation of a proposed saddle across its mode in the DFT code, with the learned potential PET-MAD choosing the steps, 5 runs (68 atoms): 153 to 390 s each on 16 vCPUs (AMD EPYC 9755, Intel Xeon 6975P-C).", "r²SCAN+rVV10 rough relaxation of a proposed minimum in the DFT code, with the learned potential PET-MAD choosing the steps, 3 runs (68 atoms): 224 to 377 s each on 16 vCPUs (AMD EPYC 9755, Intel Xeon Platinum 8488C)."]}